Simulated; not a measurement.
{"formula": "Ca2Pt2In3Sn", "space_group": "Cm", "property": "optical response and colour of a metal", "method": {"name": "r²SCAN", "program": "dft", "known_error": "In our tests on 21 metals, its reflectance near 633 nm missed the measured one by 4 percentage points in the median, but by 19 to 28 in copper, TiN and AuAl₂, and in an earlier test by 38 in VN."}, "notes": ["The spectrum is that of independent particles, without local fields or spin–orbit coupling. The free electrons' damping isn't calculated, but taken as 0.1 eV. The transitions between bands are smeared by 0.1 eV, and their lifetimes, which would smooth peaks and dips, are left out.", "A reflectance is a flat surface's at normal incidence, and the colour is that of its mirror reflection in daylight. They and ε are means over polarisations. The film is free-standing and has that mean ε, and the sunlight is AM1.5G. The sphere is far smaller than the wavelength, and a value for a range is a mean over photon energy. The dip is the lowest clear local minimum from 390 to 750 nm, and its place is only rough.", "The lowest plasmon is taken as the first energy at which ε₁ rises through zero with an ε₂ under 2, or under 5 if that zero is sharp. The strongest peak of energy loss can lie far higher. Over 8 eV ε₁ often grazes zero, so the plasmon can be many eV wide, and another zero could have counted. Its energy hasn't been tested against measurement."], "values": {"unscreened_plasma_energy_of_free_electrons_eV": 4.59, "least_unscreened_plasma_energy_over_polarisations_eV": 4.14, "polarisation_of_plasmon_and_onset": "in the direction in which the crystal conducts best", "lowest_plasmon_eV": 12.24, "interband_onset_eV": null, "reflectance_percent": {"450 nm": 53, "550 nm": 49, "633 nm": 52, "650 nm": 52}, "permittivity_at_633_nm": {"ε1": -1.2, "ε2": 17}, "dip_in_reflectance": {"wavelength_nm": 520, "reflectance_percent": 48}, "interband_ε2": {"0.5 eV": 43, "0.75 eV": 29, "1 eV": 29, "1.25 eV": 21, "1.5 eV": 20, "2 eV": 16, "3 eV": 13, "5 eV": 6.0}, "plasmonic_quality_−ε1/ε2_at_633_nm": 0.07, "colour_CIELAB": {"L*": 76, "a*": 3, "b*": -3, "C*": 4}, "sunlight_absorbed_by_an_opaque_piece_percent": 42, "daylight_through_a_10_nm_film_percent": 28, "width_of_hyperbolic_range_eV": 0.0, "absorption_of_a_small_sphere_in_water_um2_per_um3": {"400 to 700 nm": 17, "700 to 1350 nm": 6.3}, "mean_interband_ε2_from_800_to_2500_nm": 26}, "structure": {"cell": {"a": 10.645, "b": 4.44, "c": 7.666, "beta": 90.36}, "sites": [["Ca", "2a", 0, 0, 0], ["Ca", "2a", 0.1383, 0, 0.5001], ["Pt", "2a", 0.2817, 0, 0.9941], ["Pt", "2a", 0.8557, 0, 0.5029], ["In", "2a", 0.4246, 0, 0.2983], ["In", "2a", 0.4296, 0, 0.6973], ["In", "2a", 0.7123, 0, 0.2], ["Sn", "2a", 0.713, 0, 0.8001]], "relaxed_in": "r²SCAN", "starting_structure": "a calculated one from the Open Quantum Materials Database"}, "ground_state": {"method": "r²SCAN", "program": "dft", "energy_above_hull_meV_per_atom": 0, "magnetic_order": "none"}, "notes_on_the_results": {"notes": ["The free electrons' plasma energy is 4.59 eV (5.0 along b, 4.6 at 12° from c and 4.1 at 12° from a). The plasmon is given for light polarised in the direction in which the crystal conducts best. That polarisation's ε₁ first rises through zero at 1.89 eV, but with an ε₂ of 12 that is too damped to count as a plasmon. The lowest zero that is sharp, or has little loss, is the plasmon at 12.24 eV.", "For light polarised in the direction in which the crystal conducts best, the ε₂ of the transitions between bands is already over 1 at 0.3 eV, the lowest energy that is looked at, so no onset is given. A clear window, in which it stays under 1 just above the plasmon, is looked for only where the plasmon lies under 5 eV.", "At 633 nm, by axis, ε is −3.9 + 17i nearly perpendicular to the ab plane, −0.91 + 22i at 5° from a and 1.3 + 12i along b. Depending on the polarisation, the reflectance runs from 43 to 56%, a contrast of 13 points.", "The absorption of a small sphere of it in water has no strong, clear peak between 0.5 and 5 eV, but rises to 80 μm² per μm³ by 5 eV. The sphere's plasmon needs ε₁ near −3.5 and a small ε₂.", "From 1.90 eV to 2.77 eV, ε₁ is negative for one polarisation and positive for another, and that is the widest of several such stretches. But to count as hyperbolic it has to be larger in size than ε₂ in both, and no such range is 0.05 eV wide. Within that stretch it comes nearest at 2.24 eV, where ε is −3.4 + 18i at 26° from a and 2.5 + 12i along b."]}, "run_times": {"this_property": ["r²SCAN single point with independent-particle optics (8 atoms, 320 k-points, 72 empty bands): 40 min on 16 vCPUs (Intel Xeon)."]}}